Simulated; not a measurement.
{"formula": "YMg5Pt6", "space_group": "P2/m", "property": "electric field gradients and quadrupole couplings", "method": {"name": "r²SCAN", "program": "dft", "known_error": "These runs use's own PAW data, which differ from the ground state's."}, "notes": ["The gradients are for atoms at rest. Vzz is the tensor's principal value of largest size. A coupling is the size of eQVzz/h, for the isotope's tabulated quadrupole moment Q (Stone, IAEA, INDC(NDS)-0833, 2021). A site's number counts its element's sites in the structure's order.", "Spin–orbit coupling is left out, which can move the gradients at and beside Pt. In our tests it moved some heavy elements' by next to nothing, and Bi's in Bi₂Se₃ by over half."], "caution": "Some of these results are doubtful; see the notes after them.", "values": {"sites": {"Y": {"Vzz_1e21_V_per_m2": -5.1, "asymmetry": 0.01}, "Mg1": {"Vzz_1e21_V_per_m2": -0.66, "asymmetry": 0.66, "isotope": "25Mg", "quadrupole_coupling_size_MHz": 3.17, "highest_NQR_line_MHz": 0.886}, "Mg2": {"Vzz_1e21_V_per_m2": -0.64, "asymmetry": 0.3, "isotope": "25Mg", "quadrupole_coupling_size_MHz": 3.09, "highest_NQR_line_MHz": 0.91}, "Mg3": {"Vzz_1e21_V_per_m2": -0.57, "asymmetry": 0.27, "isotope": "25Mg", "quadrupole_coupling_size_MHz": 2.75, "highest_NQR_line_MHz": 0.812}, "Pt1": {"Vzz_1e21_V_per_m2": 17.6, "asymmetry": 0.01, "Vzz_axis": "at 62° to its shortest bond (to Mg)"}, "Pt2": {"Vzz_1e21_V_per_m2": 16.4, "asymmetry": 0.14, "Vzz_axis": "at 36° to its shortest bond (to Mg)"}}}, "structure": {"cell": {"a": 4.699, "b": 6.077, "c": 7.024, "beta": 99.59}, "sites": [["Y", "1a", 0, 0, 0], ["Mg", "1b", 0, 0.5, 0], ["Mg", "2m", 0.3465, 0, 0.6621], ["Mg", "2n", 0.3401, 0.5, 0.6702], ["Pt", "2j", 0.5, 0.2627, 0], ["Pt", "4o", 0.1637, 0.2584, 0.3417]], "relaxed_in": "r²SCAN", "starting_structure": "a calculated one from the Alexandria database"}, "ground_state": {"method": "r²SCAN", "program": "dft", "energy_above_hull_meV_per_atom": 47, "magnetic_order": "none"}, "notes_on_the_results": {"notes": ["At Pt1, a coarser mesh of k-points changes the gradient by 8%.", "By Löwdin's projections in the DFT code, Pt1's d orbitals hold 9.27 electrons, and dxy + dx²−y² − (dxz + dyz)/2 − dz² is −0.03, with z along the axis of Vzz; Pt2's d orbitals hold 9.33 electrons, and dxy + dx²−y² − (dxz + dyz)/2 − dz² is −0.05, with z along the axis of Vzz. These counts move charge from anions to cations, so they compare only between sites with like neighbours, and to about 0.03 electron. A positive imbalance makes Vzz more positive, but uneven p orbitals, which aren't counted, often outweigh it.", "The gradient at Pt1 and Pt2 is what is left of large parts that cancel.", "At Y, Mg1, Mg2 and Mg3, a coarser mesh of k-points may change the gradient by up to a quarter, or by 0.04 × 10²¹ V/m² where it is small.", "We haven't compared a gradient at Pt1 and Pt2 with measurement, so the known error doesn't cover it.", "The remaining notes are on the crystal's structure and ground state.", "Started from a learned potential's guess instead, DFT relaxes the crystal into another form, with space group Cmmm and 16.44 Å³ per atom, which is 4 meV per atom lower."]}, "run_times": {"this_property": ["r²SCAN single point with electric field gradients (12 atoms, 972 k-points): 65 s on 16 vCPUs (Intel Xeon).", "r²SCAN single point with electric field gradients on a coarser k-mesh as a check (12 atoms, 432 k-points): 2.5 min on 4 vCPUs (Intel Xeon).", "r²SCAN single point (12 atoms, 432 k-points): 22 s on 16 vCPUs (AMD EPYC).", "Together these used 33 vCPU-minutes."]}}